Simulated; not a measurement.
{"formula": "CoCO3", "space_group": "R-3c", "property": "pair of antisites", "of": {"defect": "C and O on each other's sites", "ends_as": "another defect, in which an exchanged atom lies far from the site that it was given", "charge": 0}, "method": {"name": "r²SCAN+U (U = 2.3 eV on Co) supercell, relaxed in a fixed cell", "program": "dft", "known_error": "It wasn't checked against measurement; in our tests larger cells changed it by up to 0.52 eV, and may change it by more where the two atoms aren't neighbours or leave their sites."}, "notes": ["Two nearby atoms of unlike elements, from among C and O, were exchanged in an antiferromagnetic supercell of 130 atoms that repeats every 10.9 Å, and all atoms were relaxed in the fixed cell.", "Only the neutral defect was calculated, though in a crystal with a gap a charged one may cost less.", "The remaining notes are on the crystal's structure and ground state.", "In our tests on oxides, the gap in r²SCAN with a U missed measured ones by 0.5 eV on average, and was about as often too wide as too narrow.", "r²SCAN+U can choose the wrong magnetic order, or give one to a crystal that really has none."], "caution": "Some of these results are doubtful; see the notes after them.", "structure": {"cell": {"a": 4.673, "c": 14.862}, "sites": [["Co", "6b", 0, 0, 0], ["C", "6a", 0, 0, 0.25], ["O", "18e", 0.275, 0, 0.25]], "relaxed_in": "r²SCAN+U (U = 2.3 eV on Co)", "starting_structure": "a measured one from the Crystallography Open Database"}, "values": {"energy_to_exchange_two_nearby_atoms_eV": 11.13}, "ground_state": {"method": "r²SCAN+U", "program": "dft", "energy_above_hull_meV_per_atom": 0, "magnetic_order": "antiferromagnetic"}, "notes_on_the_results": {"notes": ["The cheapest pair that stays exchanged is C–O (3.01 Å), whose exchange takes 11.13 eV.", "The exchanged O ends 0.7 Å and the exchanged C ends 0.7 Å from the site that it was given, so the energy is that of what the swap turns into, and not of a plain pair of antisites. The distances that shorten by 0.4 Å or more, to under 3.6 Å, are 1 C–O from 2.83 to 1.25 Å, 1 Co–O from 3.24 to 2.76 Å, 1 Co–O from 3.93 to 2.91 Å, 1 C–O from 3.01 to 2.23 Å, 1 Co–O from 3.72 to 3.08 Å, 1 C–Co from 3.93 to 3.44 Å and 11 more, which may include new bonds. In all, 2 O and 1 C move by 0.7 to 1.1 Å.", "The crystal's gap in r²SCAN+U is 3.24 eV, and the swap leaves 3.0 electrons in it, about 0.9 eV above the valence band, and 2.0 empty states in it, about 2.5 eV above the valence band. Further empty levels lie down to about 0.1 eV under the conduction band, and further filled levels lie up to about 0.1 eV above the valence band.", "With a U, electrons can settle in several states. Those beside the swap weren't fully searched, and no start moved an electron between atoms, so a lower state may have been missed.", "A learned potential (PET-OMat) gave DFT its first guess. It also pushed the atoms around this pair to look for other minima, and the lowest that it reached in that way led DFT to the form that counts. C–O (1.29 Å) doesn't count, since on relaxing one of the two atoms goes back to its own site. But the exchange of C–O (1.29 Å) then leaves another defect, with an atom of C 1.0 Å from the nearest C site. That takes only about 5.0 eV, on the relaxation's k-points and with no further check, so the crystal may disorder more easily than its swap suggests. A further pair was relaxed only with that potential, which can't rule out C–O (3.39 Å)."]}, "run_times": {"this_property": ["The learned potential PET-OMat, relaxations of a supercell with an antisite pair, 2 runs (130 atoms): 2.5 min (2 defect positions) and 2.6 min (1 defect position) on 16 vCPUs (AMD EPYC).", "r²SCAN+U relaxation in a fixed cell, 3 runs (130 atoms, 2×2×2 k-mesh, spin-polarised): from 6.2 min (5 steps) to 38 min (31 steps) on 16 vCPUs (Intel Xeon), summing to 54 min.", "r²SCAN+U single point, 2 runs (10 atoms, spin-polarised): 14 s (104 k-points) and 86 s (351 k-points) on 4 vCPUs.", "r²SCAN+U single point (130 atoms, 3×3×3 k-mesh, spin-polarised): 6.3 min on 16 vCPUs (Intel Xeon).", "Together these used 18 vCPU-hours.", "Its runs, timed or not, include those on the perfect crystal."]}}